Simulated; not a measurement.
{"formula": "Rb4Pb9", "space_group": "P2_1/m", "property": "orbital make-up of the electronic states", "method": {"name": "r²SCAN, with Löwdin's projections of the states", "program": "our DFT code", "known_error": "In our tests on 61 crystals, our DFT code and VASP agreed within 0.05 eV on a centre and 1 point on a share nine times in ten, but another choice of orbitals often changes a share by 10 to 60% of itself, and typically moves a centre by 0.1 eV, or by 0.3 for an early metal's d and 0.7 for a metal's p."}, "notes": ["Our DFT code projects the states on free atoms' orbitals, made orthogonal by Löwdin's method, and our own script averages over energy, so counts and shares are approximate.", "A shell's centre is the mean energy of the middle 80% of its filled states, over all its element's atoms, and its marks are the means around their 10% and 90% points. Its count includes its share of the bonds, so a formally empty shell has one too.", "Energies are from the valence-band top, and states are counted down to −17 eV. A shell may have gaps between its marks, so its centre is a mean and needn't be a level. Weight in a distant band can pull a mark far out, and the centre too.", "The shares of the highest filled and the lowest empty state are means over any states that are degenerate with them. Those within 0.3 eV can differ, since a flatter band nearby can outweigh that state.", "The rest of the states lies in shells that aren't named, such as most elements' outer s, or in no orbital, as between the atoms. Most metals' empty p shells aren't projected on, so their neighbours' counts and shares take in part of that weight.", "These states are calculated without spin–orbit coupling, which would split Pb 6p and Rb 4p.", "The remaining notes are on the crystal's structure and ground state.", "Without spin–orbit coupling, the gap in r²SCAN of a compound of Pb, Bi or Po can be far wider than the real one, as it is in PbTe and Bi₂Te₃."], "caution": "The crystal's structure or ground state is in some doubt; see the notes after the results.", "values": {"filled_shells": {"Rb 4p": {"electrons_per_atom": 6.0, "centre_eV": -12.98, "lower_mark_eV": -13.1, "upper_mark_eV": -12.9}, "Pb 6s": {"electrons_per_atom": 1.7, "centre_eV": -8.23, "lower_mark_eV": -10.5, "upper_mark_eV": -5.4}, "Pb 6p": {"electrons_per_atom": 2.5, "centre_eV": -2.07, "lower_mark_eV": -7.1, "upper_mark_eV": -0.8}}, "shares_within_0.3_eV_of_the_valence_band_top_percent": {"Pb 6p": 87, "Pb 6s": 7, "the rest": 6}, "shares_within_0.3_eV_of_the_conduction_band_bottom_percent": {"Pb 6p": 59, "Pb 6s": 13, "the rest": 28}, "shares_of_the_highest_filled_state_percent": {"Pb 6p": 86, "Pb 6s": 9, "the rest": 6}, "shares_of_the_lowest_empty_state_percent": {"Pb 6p": 50, "Pb 6s": 16, "the rest": 35}}, "structure": {"cell": {"a": 9.954, "b": 13.725, "c": 16.587, "beta": 102.84}, "sites": [["Rb", "2e", 0.1279, 0.25, 0.2049], ["Rb", "2e", 0.2619, 0.25, 0.5666], ["Rb", "4f", 0.0509, -0.0018, 0.3661], ["Rb", "4f", 0.3244, 0.5992, 0.9059], ["Rb", "4f", 0.378, 0.5735, 0.2159], ["Pb", "2e", 0.4392, 0.25, 0.9243], ["Pb", "2e", 0.5164, 0.25, 0.2505], ["Pb", "2e", 0.8326, 0.25, 0.3144], ["Pb", "2e", 0.8612, 0.25, 0.5048], ["Pb", "2e", 0.9526, 0.25, 0.9713], ["Pb", "2e", 0.948, 0.25, 0.7599], ["Pb", "4f", 0.0101, 0.065, 0.8773], ["Pb", "4f", 0.237, 0.1369, 0.7848], ["Pb", "4f", 0.2498, 0.136, 0.0211], ["Pb", "4f", 0.3076, 0.5702, 0.6209], ["Pb", "4f", 0.3923, 0.1333, 0.3799], ["Pb", "4f", 0.3883, 0.6345, 0.4545]], "relaxed_in": "r²SCAN", "starting_structure": "a measured one from the Crystallography Open Database"}, "ground_state": {"method": "r²SCAN", "program": "our DFT code", "energy_above_hull_meV_per_atom": 0, "magnetic_order": "none"}, "notes_on_the_results": {"notes": ["The highest energy at which Rb 4p holds most of the states is −12.79 eV, and the next band begins 1.40 eV above that.", "The remaining notes are on the crystal's structure and ground state.", "Its volume ends 6% larger than in the measured structure from which it began, which is beyond the usual error.", "The ground state's band edges weren't searched for again with spin–orbit coupling, so its gap with that may be too wide."]}, "run_times": {"this_property": ["Our DFT code, r²SCAN single point with density of states (52 atoms, 3×3×3 k-mesh, 96-point k-mesh for the density of states): 14 min on 16 vCPUs (Intel Xeon)."]}}